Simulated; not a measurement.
{"formula": "W2NiPt8", "space_group": "C2/m", "property": "plasma frequency and Fermi velocity", "method": {"name": "r²SCAN", "program": "The DFT code and BoltzTraP2 26.3.1", "known_error": "In our tests on 28 metals, its plasma frequencies missed the measured ones by 13% in the median and were mostly too high, most of all in the magnets Fe and FeSn, at 1.7 and 2.6 times the measured."}, "notes": ["BoltzTraP2 interpolated the bands from 7676 irreducible k-points. The sums over the Fermi surface are at 300 K, without spin–orbit coupling. The plasma frequency is Drude's, unscreened. All electrons are taken to have one mean free path λ, which isn't calculated. Correlations that make electrons heavier are left out.", "These are the figures of the magnetic order that is given, and can change much with that order.", "The remaining notes are on the crystal's structure and ground state.", "r²SCAN can give a metal moments that are too large, or that the real one lacks, and can choose the wrong order."], "values": {"plasma_frequency_eV": 3.49, "rms_fermi_velocity_1e5_m_per_s": 2.85, "resistivity_times_mean_free_path_1e-16_ohm_m2": 12.7, "lowest_plasma_frequency_eV": 2.89, "highest_plasma_frequency_eV": 3.93, "resistivity_times_mean_free_path_along_best_axis_1e-16_ohm_m2": 10.2, "resistivity_times_mean_free_path_along_worst_axis_1e-16_ohm_m2": 17.2, "spin_polarisation_of_current_percent": 4}, "structure": {"cell": {"a": 14.068, "b": 3.907, "c": 6.197, "beta": 104.77}, "sites": [["W", "4i", 0.2739, 0, 0.3592], ["Ni", "2a", 0, 0, 0], ["Pt", "4i", 0.0955, 0, 0.4547], ["Pt", "4i", 0.1803, 0, 0.9168], ["Pt", "4i", 0.3594, 0, 0.8072], ["Pt", "4i", 0.4534, 0, 0.2664]], "relaxed_in": "r²SCAN", "starting_structure": "a calculated one from the Alexandria database"}, "ground_state": {"method": "r²SCAN", "program": "dft", "energy_above_hull_meV_per_atom": 63, "magnetic_order": "ferromagnetic"}, "notes_on_the_results": {"notes": ["The plasma frequency is 3.93 eV along b, 3.58 at 3° from c and 2.89 at 3° from the normal to the bc plane, with a root mean square of 3.49.", "The resistivity times λ is 10.2 × 10⁻¹⁶ Ω m² along b, 12.4 at 4° from c and 17.2 at 4° from the normal to the bc plane, with a harmonic mean of 12.7.", "The mean plasma frequency is 2.52 eV for the majority spin and 2.42 eV for the minority spin, which add in squares. In these sums the two spins have 0.36 and 0.50 states per eV and atom, with root-mean-square velocities of 3.16 and 2.61 × 10⁵ m/s. With one relaxation time, the current's spin polarisation is 4%, in favour of the majority spin."]}, "run_times": {"this_property": ["r²SCAN single point with band energies, 29 runs (11 atoms, 588 k-points, spin-polarised): from 26 s (bands at 128 k-points) to 2.2 min (bands at 473 k-points) on 16 vCPUs, summing to 26 min.", "BoltzTraP2, band interpolation and Boltzmann transport, 4 runs (11 atoms): from 5 s (14 bands, 128 irreducible k-points) to 41 s (15 bands, 2,740 irreducible k-points) on 4 vCPUs (AMD EPYC), summing to 62 s.", "BoltzTraP2, band interpolation and Boltzmann transport (11 atoms, 15 bands, 7,676 irreducible k-points): 2.3 min on 32 vCPUs (AMD EPYC).", "Together these used 8.3 vCPU-hours."]}}